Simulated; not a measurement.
{"formula": "CaZn2TeO6", "space_group": "R3", "property": "dielectric response", "method": {"name": "r²SCAN perturbation theory, at 0 K", "program": "dft", "known_error": "In our tests against measurements, in r²SCAN, electronic permittivities of main-group and closed-shell compounds were typically 4% too high (65 crystals), and static ones under 20 were 4% off (85, mostly measured at room temperature)."}, "notes": ["The indices and the reflectance, at normal incidence, hold well below the gap and above the vibrations, and the polarisability is by Clausius and Mossotti's relation. A single permittivity is a mean over directions, and the single index and the reflectance follow from the mean electronic permittivity. The principal indices are listed lowest first, and the birefringence is their spread.", "Tensors have x along a and y in the plane of a and b, and a Born tensor is that of the atom at its site's listed position, with a row for each direction of the field. An element's sites are numbered in the structure's order.", "The listed frequencies are harmonic, at Γ and transverse, with each degenerate set given once. Stability away from Γ wasn't calculated.", "The static permittivity is for a cell that keeps its shape, so it leaves out any part from a piezoelectric strain.", "The values leave out spin–orbit coupling.", "The remaining notes are on the crystal's structure and ground state.", "The gap in r²SCAN is typically 20 to 30% too narrow, by our tests."], "values": {"static_permittivity": 15.6, "electronic_permittivity": 3.81, "ionic_permittivity": 11.8, "refractive_index": 1.95, "principal_refractive_indices": [1.925, 1.966, 1.966], "birefringence": 0.04, "reflectance_below_the_gap": 0.104, "electronic_polarisability_Å3_per_formula_unit": 13.6, "static_permittivity_tensor": [[11.6, 0, 0], [0, 11.6, 0], [0, 0, 23.7]], "electronic_permittivity_tensor": [[3.86, 0, 0], [0, 3.86, 0], [0, 0, 3.71]], "born_charges_e": [{"site": "Ca", "mean": 2.6, "tensor": [[2.59, 0.21, 0], [-0.21, 2.59, 0], [0, 0, 2.61]]}, {"site": "Zn1", "mean": 2.22, "tensor": [[2.48, -0.1, 0], [0.1, 2.48, 0], [0, 0, 1.69]]}, {"site": "Zn2", "mean": 2.42, "tensor": [[2.29, -0.13, 0], [0.13, 2.29, 0], [0, 0, 2.68]]}, {"site": "Te", "mean": 4.96, "tensor": [[5.06, 0.2, 0], [-0.2, 5.06, 0], [0, 0, 4.77]]}, {"site": "O1", "mean": -2.06, "tensor": [[-1.98, -0.27, -0.41], [-0.19, -2.29, -0.44], [-0.46, -0.44, -1.9]]}, {"site": "O2", "mean": -2.01, "tensor": [[-2.29, 0.06, 0.31], [0.1, -1.73, 0.22], [0.25, 0.32, -2.01]]}], "infrared_active_frequencies_cm-1": [92, 110, 124, 194, 225, 238, 251, 312, 353, 362, 395, 417, 508, 521, 601, 648, 652, 718], "permittivity_that_each_adds": [0.33, 4.72, 0.97, 0.89, 0.86, 0.6, 0.35, 0.14, 0.31, 0.0, 0.0, 1.26, 0.65, 0.31, 0.02, 0.25, 0.13, 0.01], "other_optical_frequencies_cm-1": [], "highest_polar_longitudinal_frequency_cm-1": 733}, "structure": {"cell": {"a": 5.33, "c": 14.398}, "sites": [["Ca", "3a", 0, 0, 0], ["Zn", "3a", 0, 0, 0.217], ["Zn", "3a", 0, 0, 0.7251], ["Te", "3a", 0, 0, 0.5113], ["O", "9b", 0.0284, 0.3514, 0.1081], ["O", "9b", 0.0636, 0.6894, 0.2626]], "relaxed_in": "r²SCAN", "starting_structure": "a calculated one from the Alexandria database"}, "ground_state": {"method": "r²SCAN", "program": "dft", "energy_above_hull_meV_per_atom": 67, "magnetic_order": "none"}, "notes_on_the_results": {"notes": ["Of the 11.8 that the ions add to the mean permittivity, 4.72 comes from the vibration at 110 cm⁻¹ (kinetic energy 70% Zn and 23% O), 1.26 from that at 417 cm⁻¹ (82% O and 13% Te) and 0.97 from that at 124 cm⁻¹ (59% Zn and 39% O). The lowest vibration that adds 0.1 or more is at 92 cm⁻¹ (82% Zn and 11% Te), and adds 0.33. The polar vibrations' mean frequency, weighted by what each adds and taken over inverse squares, is 145 cm⁻¹.", "The lowest optical vibration's kinetic energy is 82% Zn and 11% Te, and the highest one's 99% O."]}, "run_times": {"this_property": ["r²SCAN DFPT Γ-point phonons, permittivity and Born charges with their ground state (10 atoms, 5×5×5 k-mesh, further k-points of its own for the field's response): 47 s on 16 vCPUs (Intel Xeon)."]}}